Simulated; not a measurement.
{"material": "amorphous Sb₁₇Ge₅Se₅₈Te₂₀", "nominal_atomic_percent": {"Ge": 5.0, "Sb": 17.0, "Se": 58.0, "Te": 20.0}, "how_its_cells_were_made": "A learned potential (a NEP) cooled 6 melts of about 100 atoms (starting temperature 1200 K) at 0.7 K/ps, under 0.3 GPa, and another, PET-MAD, annealed them. VASP, in r²SCAN+rVV10 without spin, then relaxed each glass's atoms and volume at 0 K. The melts were cooled under a load, which was chosen to bring six trial glasses near their measured densities. So fast a quench leaves more disorder than a real glass has, and the composition may really crystallise or unmix.", "cell": "Number 4 of 6. One cell's values scatter about the glass's.", "atoms_in_the_cell": {"Ge": 5, "Sb": 18, "Se": 59, "Te": 20}, "structure": {"method": "A learned potential's quench, last relaxed in r²SCAN+rVV10 by our DFT code.", "cubic_cell_side_angstrom": 14.897, "positions_angstrom": {"Ge": [[2.47, 1.6, 10.69], [8.54, 1.77, 0.99], [6.33, 4.97, 4.45], [6.6, 14.54, 13.62], [11.92, 10.74, 3.48]], "Sb": [[13.25, 2.41, 7.31], [1.12, 5.71, 5.34], [12.58, 14.22, 9.74], [8.81, 5.39, 1.72], [8.99, 12.84, 4.74], [6.99, 1.71, 4.68], [9.2, 6.19, 11.83], [6.98, 12.09, 1.2], [9.52, 0.91, 7.69], [7.92, 4.65, 8.26], [13.56, 10.69, 10.33], [6.67, 8.53, 14.63], [2.8, 9.3, 7.95], [13.98, 11.0, 6.55], [1.9, 10.14, 4.14], [5.66, 0.4, 10.52], [2.48, 1.76, 14.33], [11.23, 2.88, 10.73]], "Se": [[8.41, 3.92, 4.8], [8.05, 12.83, 8.39], [7.14, 2.21, 7.96], [6.15, 13.44, 7.31], [0.6, 0.62, 0.82], [14.21, 5.52, 3.47], [13.6, 1.99, 9.89], [2.86, 6.29, 3.39], [7.95, 10.3, 5.56], [6.98, 7.46, 11.4], [5.49, 5.67, 7.99], [2.26, 11.41, 6.56], [6.49, 1.86, 2.11], [6.6, 13.21, 3.68], [5.38, 9.66, 7.83], [5.02, 13.49, 0.17], [11.1, 11.83, 9.26], [5.9, 9.86, 1.88], [9.85, 0.7, 10.32], [12.0, 5.26, 0.12], [3.32, 14.4, 11.34], [7.85, 10.58, 13.59], [0.25, 13.23, 12.57], [14.11, 5.1, 7.79], [9.98, 7.71, 3.9], [10.59, 7.19, 9.76], [9.72, 0.74, 4.31], [1.22, 3.11, 5.45], [6.05, 1.75, 12.72], [8.05, 4.09, 10.82], [1.17, 4.88, 9.01], [8.78, 14.67, 14.59], [4.71, 3.34, 4.75], [0.53, 9.17, 1.99], [12.21, 14.55, 7.22], [13.68, 6.79, 14.35], [1.68, 1.08, 8.44], [13.38, 14.3, 3.48], [2.91, 12.34, 2.81], [10.78, 3.26, 7.61], [11.41, 10.74, 5.77], [14.8, 12.73, 9.27], [9.04, 7.54, 0.27], [6.27, 6.77, 6.06], [0.96, 2.45, 12.3], [12.33, 4.73, 4.64], [14.65, 8.96, 5.08], [13.19, 7.28, 12.12], [6.38, 6.08, 2.36], [9.89, 11.78, 11.2], [13.86, 9.12, 8.31], [11.52, 1.69, 13.1], [8.46, 3.75, 14.55], [2.2, 3.95, 0.81], [2.76, 10.66, 10.2], [10.53, 1.76, 2.32], [6.85, 13.25, 11.66], [4.09, 3.24, 10.19], [3.42, 8.68, 14.1]], "Te": [[3.22, 6.58, 12.63], [12.38, 10.64, 14.43], [11.37, 6.79, 5.82], [1.01, 9.25, 11.32], [13.1, 2.99, 14.59], [14.1, 11.91, 2.65], [3.88, 8.17, 4.72], [5.68, 11.26, 5.74], [9.04, 8.72, 8.45], [1.27, 13.19, 0.01], [11.94, 8.39, 2.39], [4.22, 4.9, 14.5], [11.31, 9.15, 12.24], [2.76, 3.27, 7.61], [12.63, 13.05, 13.13], [1.05, 9.68, 14.39], [10.13, 12.17, 2.28], [7.74, 9.87, 10.78], [0.22, 14.38, 5.32], [2.75, 14.45, 4.17]]}}, "density": {"method": "The volume that VASP's r²SCAN+rVV10 gave after the learned potential's quench.", "known_error": "It was about 4% under the measured density in 32 chalcogenide glasses and films.", "g_per_cm3": 4.91}, "thermal_conductivity": {"method": "Calculated by the harmonic theory of Allen and Feldman, in r²SCAN+rVV10 without spin, by our plane-wave PAW DFT code. That relaxed the cell's atoms again at its volume, to 0.003 eV/Å, and found its force constants by perturbation theory, at 300 eV and Γ. They were interpolated to 4×4×4 wavevectors. The long-ranged forces of the Born charges are left out in this cell, where the filled and empty levels at that k-point, which may be a defect's, lie within 0.5 eV, and the levels there are smeared by 0.05 eV. A mode's diffusivity sums its couplings to the others by the heat flux, and we gave that sum's delta function a Gaussian's standard deviation of 0.31 meV, which is four spacings of the lower half of the modes. The modes have Bose–Einstein statistics, and the structure is frozen at every temperature. Anharmonicity, the long free paths of sound waves, any electrons' heat and a film's interfaces are left out.", "known_error": "It usually reads low, and it failed its check on changes. For about 35 chalcogenide glasses and films at room temperature, it gave a median of about 0.75 of the measured value, and 0.6 to 1.15 for eight in ten. Most bulk selenides read about 0.7, as did Ge₂Sb₂Te₅, the best-measured film, while one laboratory's films and two Te-rich glasses mostly read high. It followed the changes among bulk Ge–Ga–Se glasses, but among like tellurides it did worse than assuming none. Other temperatures are unchecked, and many such glasses soften or crystallise below 600 K.", "at_300_k_w_per_m_k": 0.126, "along_x_y_and_z_at_300_k_w_per_m_k": [0.111, 0.124, 0.143], "by_temperature_w_per_m_k": {"100 K": 0.118, "150 K": 0.122, "200 K": 0.124, "250 K": 0.125, "300 K": 0.126, "400 K": 0.126, "500 K": 0.127, "600 K": 0.127}}, "run_times": ["r²SCAN+rVV10 relaxation, perturbation theory and Allen–Feldman sums in our DFT code (102 atoms): 3,257 s on 16 vCPUs (AMD EPYC)."]}